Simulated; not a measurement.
{"formula": "CsSrYCl6", "space_group": "P312", "property": "band gap", "method": {"name": "HSE06, without phonons or spin–orbit coupling, but for the values that name the coupling", "program": "dft"}, "notes": ["HSE06's band edges were sought on its k-mesh, at points where the ground state's bands lie at or near their edges, and where its own levels pointed to a narrower gap. So a place that symmetry doesn't fix is usually taken from those bands, and is only rough.", "Coordinates of k are in the reciprocal axes of the conventional cell."], "structure": {"cell": {"a": 7.334, "c": 7.071}, "sites": [["Cs", "1a", 0, 0, 0], ["Sr", "1d", "1/3", "2/3", 0.5], ["Y", "1f", "2/3", "1/3", 0.5], ["Cl", "6l", 0.3924, 0.024, 0.7176]], "relaxed_in": "r²SCAN+rVV10", "starting_structure": "a calculated one from the Alexandria database"}, "values": {"band_gap_eV": 6.88, "gap_type": "indirect", "valence_top_at": "near k = (0.33, 0.33, 0.13)", "conduction_bottom_at": "near k = (0.33, 0.33, 0.45)", "least_direct_gap_eV": 6.93, "least_direct_gap_at": "M", "band_gap_with_spin_orbit_eV": 6.85}, "ground_state": {"method": "r²SCAN+rVV10", "program": "dft", "energy_above_hull_meV_per_atom": 62, "band_gap_eV": 5.95, "magnetic_order": "none"}, "notes_on_the_results": {"notes": ["At their nearest, the two edges' k-points lie 0.29 Å⁻¹ apart.", "The gap with spin–orbit coupling is HSE06's, less the 0.03 eV that the coupling takes from the gap in r²SCAN on this structure."], "on_the_method": {"known_error": "In our tests on 19 halides to which it gave over 6 eV, HSE06 was 2 eV narrower than the measured gap on average."}}, "run_times": {"this_property": ["HSE06 single point with band energies (9 atoms, 3×3×3 k-mesh, bands at 5 k-points): 28 s on 16 vCPUs (Intel Xeon).", "r²SCAN single point, 2 runs (9 atoms): 6 s (36 k-points) and 9 s (150 k-points) on 4 vCPUs (AMD EPYC).", "r²SCAN single point with band energies, 3 runs (9 atoms, 36 k-points): from 8 s (bands at 7 k-points) to 11 s (bands at 35 k-points) on 4 vCPUs (AMD EPYC), summing to 29 s.", "r²SCAN+SOC single point with band energies (9 atoms, 36 k-points, with a search for the band edges over many further k-points): 48 s on 16 vCPUs (Intel Xeon).", "Together these used 23 vCPU-minutes.", "Of these, the runs added for a study of the band edges with spin–orbit coupling (methods run: r²SCAN, r²SCAN+SOC) used 16 vCPU-minutes.", "A calculation may also rest on runs that weren't added for it."]}}